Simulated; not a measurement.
{"material": "amorphous Si₀.₇Al₀.₃O₀.₇₄N₀.₇₄ on SiGe₃", "family": "amorphous insulators on silicon, germanium and other cubic channels", "design": {"channel": "SiGe3", "host": "Si", "guest": "Al", "share": 0.3, "nitrogen": 0.5}, "what": "one cell of amorphous Si₀.₇Al₀.₃O₀.₇₄N₀.₇₄", "formula": "Al15N37O37Si35", "method": "Quenched from the melt with the learned potential PET-MAD, which also gave the vibrations, and relaxed with its cell in r²SCAN (our DFT code). The gap with vibrations is from one snapshot, so its difference from the gap at rest is noisy. A gap is at Γ. It passes over one filled level for every 20 anions, and up to as many empty ones that are spread over fewer than ten atoms. The optical permittivity is from r²SCAN in VASP.", "check_against_measurements": {"summary": "This method failed its check, against internal photoemission from one group on 12 channels and photoemission from seven groups on silicon. Between channels, a change in the insulator's conduction edge over the channel's valence edge was 0.68 eV off (root mean square), where 0.5 was allowed and predicting no change gives 0.70. A change of insulator was 0.69 eV off for electrons, against 0.64, and 0.87 for holes, against 0.92. Without silica, both were about twice as far off as predicting no change. Against internal photoemission, the conduction edges of insulators other than silica lay 0.5 eV too low on silicon, on average, and 0.5 eV too high on germanium. Barriers for holes were 0.7 eV too high on average, and Al₂O₃'s and HfO₂'s on silicon 0.9 to 2.3 eV too high. Nine of the alloy channels weren't compared, SiGe among them. The channel's gap, which the barrier for electrons subtracts, is unchecked, as are the density, the permittivity and the bonds.", "properties": {}}, "caveats": ["By our own rule, a cell is partly crystallised if its cations' strongest Bragg peak is over half a perfect crystal's. Glassy ones have 0.15 to 0.4 of it, and some lie between.", "The hybrid's gaps of these glasses can miss those of real films by about 2 eV either way. Silica's is 9.9 eV against a measured 8.9 (Afanas'ev and Stesmans, 2000)."], "quench_ps": 13.8, "partly_crystallised": false, "density_g_cm3": 2.666, "optical_permittivity_zz": 3.022, "gap_ev": {"r2scan": 4.058, "hse06": 4.998, "dielectric_dependent_pbe0": 6.472, "dielectric_dependent_pbe0_with_vibrations": 6.332}, "cations": {"Al": {"anions_around": 4.2, "median_bond_angstrom": 1.871}, "Si": {"anions_around": 4.0, "median_bond_angstrom": 1.696}}, "largest_force_left_ev_angstrom": 0.03, "structure_from_learned_potential": {"lattice_angstrom": [[11.587, 0.0, 0.0], [0.0, 11.587, 0.0], [0.0, 0.0, 11.587]], "sites_fractional": [["N", 0.2719, 0.8735, 0.2492], ["Si", 0.0826, 0.4499, 0.4531], ["N", 0.7056, 0.4532, 0.3691], ["Si", 0.3442, 0.5062, 0.4371], ["Si", 0.146, 0.824, 0.6894], ["Si", 0.8674, 0.068, 0.6378], ["Al", 0.307, 0.0325, 0.2554], ["N", 0.4335, 0.1012, 0.1611], ["O", 0.4225, 0.6915, 0.1723], ["O", 0.9403, 0.8299, 0.4024], ["Si", 0.3473, 0.6107, 0.0918], ["Si", 0.3642, 0.3463, 0.0147], ["Si", 0.7916, 0.0115, 0.2299], ["Si", 0.7656, 0.6407, 0.6698], ["O", 0.0354, 0.3175, 0.4364], ["O", 0.1364, 0.6957, 0.641], ["Al", 0.9169, 0.7692, 0.2485], ["O", 0.3335, 0.6368, 0.3931], ["Al", 0.1745, 0.5515, 0.6595], ["O", 0.4133, 0.453, 0.102], ["O", 0.0197, 0.4975, 0.1285], ["Si", 0.8917, 0.6523, 0.8926], ["Al", 0.3736, 0.7599, 0.3023], ["Si", 0.179, 0.1758, 0.0853], ["Al", 0.5625, 0.289, 0.8566], ["Si", 0.2997, 0.4186, 0.198], ["Si", 0.7003, 0.5776, 0.2909], ["Si", 0.1017, 0.576, 0.2073], ["O", 0.6888, 0.7194, 0.7545], ["N", 0.8325, 0.6335, 0.2549], ["O", 0.3584, 0.9523, 0.5932], ["N", 0.5813, 0.9232, 0.74], ["Si", 0.0499, 0.1893, 0.4957], ["N", 0.8593, 0.0479, 0.7767], ["N", 0.3131, 0.5691, 0.7376], ["O", 0.1761, 0.8536, 0.0317], ["N", 0.6081, 0.6532, 0.3836], ["Al", 0.1578, 0.7302, 0.9371], ["N", 0.546, 0.7306, 0.5773], ["N", 0.4053, 0.2726, 0.5373], ["N", 0.475, 0.8584, 0.3869], ["N", 0.9203, 0.9925, 0.9886], ["Si", 0.5057, 0.3669, 0.5992], ["Si", 0.5701, 0.987, 0.8713], ["Si", 0.6972, 0.5034, 0.0363], ["Si", 0.5732, 0.5943, 0.5183], ["N", 0.5607, 0.1981, 0.3452], ["Si", 0.9291, 0.1255, 0.0528], ["O", 0.773, 0.2507, 0.4164], ["N", 0.4894, 0.3795, 0.7467], ["O", 0.0278, 0.6604, 0.923], ["N", 0.1365, 0.9174, 0.5685], ["O", 0.4488, 0.2385, 0.9698], ["O", 0.3215, 0.4146, 0.9069], ["O", 0.7957, 0.4075, 0.1184], ["Si", 0.4008, 0.0991, 0.0182], ["O", 0.0437, 0.9244, 0.2215], ["Si", 0.95, 0.4877, 0.6707], ["Si", 0.5664, 0.7794, 0.7152], ["Si", 0.4571, 0.1689, 0.4481], ["O", 0.0708, 0.466, 0.7342], ["N", 0.3519, 0.0684, 0.4058], ["N", 0.2231, 0.4463, 0.518], ["N", 0.8974, 0.9411, 0.5715], ["O", 0.3449, 0.409, 0.3283], ["O", 0.9544, 0.1681, 0.5948], ["Al", 0.6088, 0.0618, 0.6679], ["N", 0.2571, 0.089, 0.9918], ["O", 0.043, 0.8625, 0.776], ["N", 0.9113, 0.104, 0.1987], ["N", 0.5432, 0.0657, 0.5214], ["O", 0.827, 0.7112, 0.5656], ["O", 0.7034, 0.8581, 0.4569], ["Si", 0.1496, 0.8396, 0.179], ["N", 0.874, 0.5912, 0.7536], ["N", 0.2389, 0.5469, 0.168], ["N", 0.4423, 0.982, 0.9395], ["Si", 0.3537, 0.4328, 0.773], ["Al", 0.2804, 0.9344, 0.9326], ["O", 0.7733, 0.0275, 0.3644], ["N", 0.8122, 0.875, 0.1675], ["Al", 0.936, 0.9327, 0.8432], ["O", 0.4753, 0.7273, 0.8079], ["O", 0.694, 0.9614, 0.9533], ["N", 0.1847, 0.185, 0.5524], ["N", 0.3039, 0.6577, 0.9629], ["Si", 0.0411, 0.0609, 0.2616], ["Si", 0.8312, 0.833, 0.5018], ["Al", 0.7561, 0.3807, 0.5099], ["O", 0.0072, 0.5281, 0.5411], ["Si", 0.5859, 0.7851, 0.4427], ["Al", 0.8808, 0.5412, 0.135], ["Al", 0.676, 0.3144, 0.3144], ["Al", 0.7643, 0.0983, 0.8854], ["N", 0.4682, 0.4915, 0.5222], ["N", 0.6472, 0.3817, 0.962], ["N", 0.8088, 0.5865, 0.9935], ["Si", 0.7311, 0.2996, 0.0537], ["Al", 0.6922, 0.1224, 0.4485], ["O", 0.6827, 0.5463, 0.5994], ["N", 0.8114, 0.1971, 0.9973], ["Si", 0.3427, 0.6872, 0.822], ["N", 0.2484, 0.8114, 0.8102], ["N", 0.1694, 0.1149, 0.2173], ["O", 0.8533, 0.8005, 0.914], ["O", 0.666, 0.0508, 0.1744], ["N", 0.0398, 0.0636, 0.4097], ["Al", 0.2411, 0.0343, 0.5349], ["Si", 0.5645, 0.1403, 0.209], ["O", 0.8569, 0.397, 0.6226], ["O", 0.2684, 0.3395, 0.7108], ["O", 0.6304, 0.3161, 0.5729], ["Si", 0.0177, 0.9373, 0.4869], ["O", 0.0941, 0.5193, 0.3362], ["O", 0.0499, 0.1951, 0.0312], ["Si", 0.4382, 0.9641, 0.4795], ["Si", 0.8149, 0.8947, 0.0224], ["Si", 0.265, 0.3024, 0.5769], ["O", 0.6426, 0.2627, 0.1643], ["N", 0.0679, 0.7177, 0.1978], ["O", 0.7379, 0.1046, 0.5966], ["O", 0.6368, 0.55, 0.1557], ["N", 0.2619, 0.303, 0.1099], ["N", 0.6132, 0.1328, 0.8237]]}, "structure_after_r2scan": {"lattice_angstrom": [[11.735, -0.189, -0.019], [-0.189, 11.442, -0.185], [-0.019, -0.185, 11.595]], "sites_fractional": [["N", 0.2683, 0.871, 0.254], ["Si", 0.0849, 0.4474, 0.4512], ["N", 0.7031, 0.4571, 0.3692], ["Si", 0.3452, 0.5076, 0.4396], ["Si", 0.1452, 0.823, 0.6888], ["Si", 0.8692, 0.0725, 0.6389], ["Al", 0.3061, 0.0314, 0.2555], ["N", 0.432, 0.0993, 0.1609], ["O", 0.4226, 0.6946, 0.1751], ["O", 0.9355, 0.8289, 0.4019], ["Si", 0.3461, 0.6132, 0.0915], ["Si", 0.3631, 0.3464, 0.0145], ["Si", 0.789, 0.0107, 0.2283], ["Si", 0.7658, 0.6412, 0.67], ["O", 0.0401, 0.3117, 0.4321], ["O", 0.1382, 0.6909, 0.6412], ["Al", 0.9195, 0.7742, 0.2443], ["O", 0.3349, 0.638, 0.3967], ["Al", 0.1774, 0.548, 0.6617], ["O", 0.4111, 0.4598, 0.1013], ["O", 0.0178, 0.4885, 0.1291], ["Si", 0.8922, 0.6531, 0.8915], ["Al", 0.3705, 0.7605, 0.3051], ["Si", 0.1797, 0.1715, 0.0866], ["Al", 0.5633, 0.2912, 0.8556], ["Si", 0.299, 0.422, 0.1978], ["Si", 0.7027, 0.58, 0.2893], ["Si", 0.1018, 0.5707, 0.2071], ["O", 0.6851, 0.7143, 0.7556], ["N", 0.8347, 0.6357, 0.254], ["O", 0.356, 0.9536, 0.5939], ["N", 0.5837, 0.923, 0.7374], ["Si", 0.0515, 0.1865, 0.495], ["N", 0.8628, 0.053, 0.7774], ["N", 0.3138, 0.5679, 0.7403], ["O", 0.1758, 0.8539, 0.0347], ["N", 0.6116, 0.6555, 0.3817], ["Al", 0.1586, 0.7277, 0.9385], ["N", 0.5475, 0.7269, 0.5768], ["N", 0.4033, 0.2732, 0.5375], ["N", 0.476, 0.8578, 0.3905], ["N", 0.9192, 0.9944, 0.9872], ["Si", 0.5041, 0.3696, 0.6009], ["Si", 0.5703, 0.9879, 0.8701], ["Si", 0.7005, 0.5049, 0.0384], ["Si", 0.5782, 0.5917, 0.512], ["N", 0.5606, 0.1964, 0.3455], ["Si", 0.9297, 0.1281, 0.0564], ["O", 0.7692, 0.255, 0.4181], ["N", 0.488, 0.3817, 0.7492], ["O", 0.0264, 0.6622, 0.9231], ["N", 0.1358, 0.913, 0.5659], ["O", 0.4486, 0.2403, 0.971], ["O", 0.32, 0.4115, 0.9076], ["O", 0.7935, 0.4122, 0.122], ["Si", 0.4006, 0.1005, 0.018], ["O", 0.0386, 0.9168, 0.2207], ["Si", 0.9497, 0.4892, 0.6663], ["Si", 0.5673, 0.7765, 0.7152], ["Si", 0.4595, 0.1699, 0.4496], ["O", 0.0679, 0.4657, 0.7295], ["N", 0.3535, 0.066, 0.4073], ["N", 0.2237, 0.4463, 0.5185], ["N", 0.8998, 0.9435, 0.5726], ["O", 0.3434, 0.4105, 0.327], ["O", 0.9574, 0.1724, 0.5949], ["Al", 0.6125, 0.063, 0.6683], ["N", 0.2584, 0.0873, 0.9913], ["O", 0.0449, 0.8673, 0.7737], ["N", 0.9124, 0.103, 0.201], ["N", 0.5434, 0.0699, 0.5242], ["O", 0.825, 0.7132, 0.5668], ["O", 0.7013, 0.863, 0.4673], ["Si", 0.1484, 0.8361, 0.1801], ["N", 0.8747, 0.5942, 0.7503], ["N", 0.2378, 0.548, 0.1667], ["N", 0.4423, 0.984, 0.9357], ["Si", 0.3538, 0.4326, 0.7753], ["Al", 0.2803, 0.9329, 0.9326], ["O", 0.7702, 0.0273, 0.363], ["N", 0.8094, 0.8737, 0.1616], ["Al", 0.9381, 0.9369, 0.8401], ["O", 0.4749, 0.7309, 0.8099], ["O", 0.6943, 0.9624, 0.9497], ["N", 0.1846, 0.1819, 0.5496], ["N", 0.3037, 0.6617, 0.9644], ["Si", 0.0394, 0.0572, 0.2609], ["Si", 0.8287, 0.8343, 0.5024], ["Al", 0.7498, 0.3881, 0.5121], ["O", 0.0057, 0.5244, 0.5359], ["Si", 0.5844, 0.7863, 0.4455], ["Al", 0.8859, 0.5444, 0.1332], ["Al", 0.6756, 0.3138, 0.3156], ["Al", 0.7665, 0.1014, 0.8844], ["N", 0.4689, 0.4913, 0.521], ["N", 0.6502, 0.38, 0.9633], ["N", 0.8124, 0.5871, 0.9934], ["Si", 0.7307, 0.2997, 0.0554], ["Al", 0.6925, 0.123, 0.4501], ["O", 0.6848, 0.5431, 0.594], ["N", 0.8141, 0.1987, 0.0029], ["Si", 0.3429, 0.6902, 0.8243], ["N", 0.2468, 0.8104, 0.8122], ["N", 0.169, 0.1086, 0.2162], ["O", 0.8529, 0.7999, 0.9083], ["O", 0.6633, 0.0469, 0.1753], ["N", 0.0381, 0.0588, 0.4088], ["Al", 0.2415, 0.032, 0.5341], ["Si", 0.5637, 0.1363, 0.209], ["O", 0.8533, 0.3964, 0.6218], ["O", 0.2669, 0.3393, 0.7091], ["O", 0.6253, 0.3172, 0.5724], ["Si", 0.0173, 0.9346, 0.4876], ["O", 0.0999, 0.5138, 0.3346], ["O", 0.0528, 0.1948, 0.0356], ["Si", 0.4371, 0.965, 0.4823], ["Si", 0.8133, 0.8949, 0.0176], ["Si", 0.2653, 0.302, 0.5743], ["O", 0.6418, 0.2602, 0.1638], ["N", 0.0665, 0.7119, 0.1969], ["O", 0.7409, 0.105, 0.5971], ["O", 0.6373, 0.5549, 0.1542], ["N", 0.2647, 0.3008, 0.1107], ["N", 0.616, 0.135, 0.825]]}, "run_times": ["r²SCAN and HSE06 on the channel's crystal in our DFT code (8 atoms): 227 s on 16 vCPUs (AMD EPYC).", "melt, quench and vibrations of the glass with PET-MAD, 6 runs (124 atoms): 2,562 to 3,800 s each on 4 vCPUs (AMD EPYC).", "r²SCAN relaxation of the glass in our DFT code, 6 runs (124 atoms): 82 to 322 s each on 16 vCPUs (AMD EPYC, Intel Xeon).", "levels of the glass in our DFT code, once with HSE06 and twice with dielectric-dependent PBE0, 6 runs (124 atoms): 240 to 288 s each on 16 vCPUs (AMD EPYC).", "melt and quench of the insulator on the channel with PET-MAD, 10 runs (257 atoms): 611 to 1,524 s each on 16 vCPUs (AMD EPYC, Intel Xeon).", "r²SCAN relaxation of the stack in our DFT code, 10 runs (257 atoms): 231 to 495 s each on 16 vCPUs (AMD EPYC, Intel Xeon)."]}